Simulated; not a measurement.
{"formula": "YPaGe2O8", "space_group": "I-4m2", "property": "elastic stiffness", "method": {"name": "r²SCAN, from the stresses under strains of about 1% with the atoms relaxed, at 0 K", "program": "dft", "known_error": "In our tests of r²SCAN on semiconductors and insulators without moments, the bulk modulus was typically 6% from the measured one (167 crystals), and the shear modulus 4%, mostly too high (57), but no tested crystal had Pa."}, "notes": ["The constants are the independent ones, in Voigt's notation, with x along a and y in the plane of a and b.", "The first three moduli are a polycrystal's, as Hill's means of Reuss's and Voigt's bounds, and they give the sound speeds and the Debye temperature. The hydrostatic bulk modulus is a single crystal's, in the limit of zero pressure. The minimum conductivity is Cahill's estimate of what vibrations alone would carry in the same solid fully disordered, at high temperature, and isn't the crystal's.", "An elastically stable crystal can still have unstable vibrations.", "The values leave out spin–orbit coupling.", "The remaining notes are on the crystal's structure and ground state.", "Few compounds of Pa have been made, so a missing competing phase is likelier than usual.", "Where empty 5f levels set the gap, that in r²SCAN can be far narrower than a hybrid functional's, and we haven't tested it against measurement.", "With spin–orbit coupling a gap in r²SCAN is usually too narrow, so it needn't be nearer the real one than the gap without."], "values": {"bulk_modulus_GPa": 177, "shear_modulus_GPa": 67.3, "young_modulus_GPa": 179, "poisson_ratio": 0.33, "elastically_stable": true, "elastic_constants_GPa": {"C11": 309, "C12": 70.5, "C13": 120, "C33": 375, "C44": 65.3, "C66": 26.3}, "density_g_per_cm3": 6.23, "hydrostatic_bulk_modulus_GPa": 175, "bulk_modulus_bounds_GPa": [175, 179], "shear_modulus_bounds_GPa": [57.8, 76.9], "universal_anisotropy_index": 1.7, "bulk_over_shear_modulus": 2.63, "young_moduli_along_x_y_z_GPa": [267, 267, 299], "linear_compressibilities_along_x_y_z_per_TPa": [2.25, 2.25, 1.23], "longitudinal_sound_speed_km_per_s": 6.55, "transverse_sound_speed_km_per_s": 3.29, "mean_sound_speed_km_per_s": 3.69, "debye_temperature_K": 465, "minimum_lattice_thermal_conductivity_W_per_m_K": 1.3}, "structure": {"cell": {"a": 7.022, "c": 6.416}, "sites": [["Y", "2a", 0, 0, 0], ["Pa", "2c", 0, 0.5, 0.25], ["Ge", "2b", 0, 0, 0.5], ["Ge", "2d", 0, 0.5, 0.75], ["O", "8i", 0.1881, 0, 0.6792], ["O", "8i", 0.3183, 0, 0.0632]], "relaxed_in": "r²SCAN", "starting_structure": "a calculated one from the Alexandria database"}, "ground_state": {"method": "r²SCAN", "program": "dft", "energy_above_hull_meV_per_atom": 23, "magnetic_order": "none"}, "run_times": {"this_property": ["r²SCAN relaxation in a fixed cell for the elastic constants, 3 runs (12 atoms, 5×5×5 k-mesh): from 4 s (3 steps) to 25 s (6 steps) on 16 vCPUs, summing to 52 s.", "r²SCAN relaxation in a fixed cell for the elastic constants, 2 runs (12 atoms, 5×5×5 k-mesh): 17 s (1 step) and 53 s (3 steps) on 4 vCPUs (Intel Xeon).", "Together these used 19 vCPU-minutes."]}}